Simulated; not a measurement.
{"formula": "Ag2HgGeS4", "space_group": "I-42m", "property": "thermal expansion", "method": {"name": "the quasi-harmonic approximation to first order (Grüneisen's relation), by finite displacements in r²SCAN", "program": "The DFT code for the forces and stresses, with our own scripts for the phonons and their sums", "known_error": "In our test of r²SCAN on 31 insulators without moments, mostly simple and all bonded in three dimensions, the mean coefficient near 300 K was typically 9% from the measured one, and nine in ten were within 20%, while the seven whose axes were compared, all uniaxial, were typically 1 × 10⁻⁶/K off along an axis and 4 at worst, which a crystal that expands more may exceed."}, "notes": ["The phonons are frozen waves at 9 special wavevectors, in supercells of up to 32 atoms, with the crystal pulled and pushed by up to 0.8%.", "The modes and the stiffness are kept as at 0 K, so above 300 K a real crystal's coefficient usually rises further than these do.", "The full quasi-harmonic approximation, which lets the crystal soften as it swells, tends to overshoot in insulators. Here the full approximation takes each frequency as a straight line in the strain. In our test on seven cubic crystals, a fifth to a third of its rise over the first-order value came from that simplification.", "The listed modes are at the volume of 0 K, and their Grüneisen parameters are for pressure from all sides. A single mode's is less sure than a group's, above all at a low frequency.", "Left out are defects, melting and other changes of phase, and any anharmonicity beyond the modes' shift with strain.", "A mean coefficient is over the directions, and at one temperature unless a range is named. The bulk moduli are Reuss's bound. Those at 0 and 300 K are the static lattice's at those temperatures' volumes, so they have only the softening that comes from swelling. The modes are grouped by frequency, and their Grüneisen parameters are weighted by heat capacity. Those, the thermal pressures and any compliances are at the volume of 0 K with zero-point motion, and the mean coefficient is the thermal pressure over three times the modulus there.", "Wavevectors q are in the reciprocal axes of the conventional cell.", "The values leave out spin–orbit coupling.", "The remaining notes are on the crystal's structure and ground state.", "r²SCAN puts Cu's and Ag's filled d levels too high, so such a compound's gap is typically 0.6 to 1.1 eV too narrow, and can close."], "values": {"mean_linear_expansion_at_300_K_1e-6_per_K": 4.9, "expansion_by_axis_at_300_K_1e-6_per_K": {"a": 3.5, "b": 3.5, "c": 7.7}, "thermal_pressure_by_axis_at_300_K_MPa_per_K": {"a": 0.84, "b": 0.84, "c": 0.94}, "compliances_at_0_K_per_TPa": {"S11 + S12": 19.1, "S13": -13.3, "S33": 31.9}, "mean_linear_expansion_by_temperature_1e-6_per_K": {"100 K": 0.5, "200 K": 3.8, "300 K": 4.9, "400 K": 5.3, "500 K": 5.5, "700 K": 5.7, "1000 K": 5.8, "1300 K": 5.9}, "mean_linear_expansion_from_300_to_1000_K_1e-6_per_K": 5.6, "fully_quasi_harmonic_expansion_at_300_K_1e-6_per_K": 5.1, "mean_gruneisen_parameter_at_300_K": 0.53, "mean_frequency_by_half_of_the_modes_cm-1": {"lower": 66, "upper": 276}, "gruneisen_parameter_by_half_of_the_modes": {"lower": -0.3, "upper": 1.5}, "part_of_mean_expansion_by_half_of_the_modes_1e-6_per_K": {"lower": -1.7, "upper": 6.6}, "thermal_pressure_at_300_K_MPa_per_K": 0.87, "zero_point_swelling_percent_of_volume": 0.48, "volume_at_300_K_Å3_per_atom": 23.3, "density_at_300_K_g_per_cm3": 5.5, "static_bulk_modulus_GPa": 61, "bulk_modulus_at_0_K_GPa": 60, "bulk_modulus_at_300_K_GPa": 59, "heat_capacity_at_constant_pressure_at_300_K_J_per_K_mol_atoms": 23.1, "specific_heat_at_300_K_J_per_g_K": 0.3, "calculated_wavevectors": [{"at": "q = (0, 0, 1/2)", "percent_of_zone": 6.2, "modes_as_cm-1_and_gruneisen_parameter": [[21, -3.5], [21, -3.5], [26, -4.3], [26, -4.3], [36, 0.6], [37, -2.5], [59, 1.0], [59, 1.0], [62, 1.4], [126, 2.0], [126, 2.0], [130, 1.9], [213, 1.54], [213, 1.54], [230, 1.67], [230, 1.67], [232, 1.9], [253, 1.18], [262, 1.63], [264, 1.38], [342, 1.18], [347, 1.33], [347, 1.33], [384, 1.23]]}, {"at": "q = (1/4, 0, 1/4)", "percent_of_zone": 12.5, "modes_as_cm-1_and_gruneisen_parameter": [[20, -4.2], [26, -3.4], [27, -1.9], [33, -1.5], [42, -0.8], [46, 1.0], [54, 0.8], [61, 1.1], [69, 1.4], [124, 1.9], [128, 2.0], [132, 1.5], [203, 2.0], [213, 1.7], [221, 1.71], [230, 1.55], [241, 1.5], [260, 1.43], [261, 1.4], [264, 1.42], [341, 1.17], [351, 1.33], [363, 1.29], [375, 1.18]]}, {"at": "q = (1/4, 0, 3/4)", "percent_of_zone": 12.5, "modes_as_cm-1_and_gruneisen_parameter": [[23, -4.5], [28, -3.8], [30, -3.4], [32, -1.4], [36, -0.7], [45, 0.3], [59, 1.0], [63, 0.8], [86, 1.6], [123, 2.0], [134, 1.5], [134, 1.5], [202, 2.01], [215, 1.73], [220, 1.76], [236, 1.6], [238, 1.65], [254, 1.52], [261, 1.35], [262, 1.35], [339, 1.18], [351, 1.33], [360, 1.24], [377, 1.24]]}, {"at": "q = (1/2, 0, 0)", "percent_of_zone": 12.5, "modes_as_cm-1_and_gruneisen_parameter": [[21, -7.0], [27, -4.4], [32, -1.6], [37, -0.2], [41, 0.0], [54, 0.7], [59, 1.2], [68, 1.0], [83, 1.6], [128, 1.9], [132, 1.1], [133, 1.6], [183, 2.44], [213, 2.01], [229, 1.76], [234, 1.5], [240, 1.58], [252, 1.4], [262, 1.46], [267, 1.27], [338, 1.16], [356, 1.35], [363, 1.29], [371, 1.17]]}, {"at": "q = (1/4, 1/4, 1/2)", "percent_of_zone": 12.5, "modes_as_cm-1_and_gruneisen_parameter": [[23, -3.2], [25, -3.1], [27, -3.9], [34, -1.2], [35, -1.9], [50, 0.5], [60, 0.9], [61, 0.9], [84, 1.6], [128, 2.1], [130, 1.6], [133, 1.2], [204, 1.87], [208, 1.9], [217, 1.95], [230, 1.64], [238, 1.46], [259, 1.35], [261, 1.54], [266, 1.31], [340, 1.18], [349, 1.31], [364, 1.29], [374, 1.21]]}, {"at": "q = (1/4, 1/4, 0)", "percent_of_zone": 6.2, "modes_as_cm-1_and_gruneisen_parameter": [[23, -2.6], [26, -3.9], [27, -1.5], [36, -1.0], [42, -0.3], [50, 0.1], [55, 0.4], [62, 1.4], [77, 1.5], [127, 1.2], [129, 1.7], [132, 2.2], [204, 1.85], [207, 1.93], [216, 1.91], [229, 1.64], [241, 1.39], [260, 1.34], [263, 1.55], [267, 1.31], [341, 1.18], [349, 1.31], [362, 1.33], [377, 1.16]]}, {"at": "q = (1/4, 1/4, 1)", "percent_of_zone": 6.2, "modes_as_cm-1_and_gruneisen_parameter": [[25, -5.2], [25, -2.7], [28, -4.1], [32, -1.9], [35, -0.7], [50, 0.2], [60, 0.9], [62, 1.0], [90, 1.7], [123, 1.9], [132, 1.5], [140, 1.3], [204, 1.92], [209, 1.9], [218, 1.92], [232, 1.69], [237, 1.52], [258, 1.51], [259, 1.38], [264, 1.3], [340, 1.18], [350, 1.3], [364, 1.24], [373, 1.27]]}, {"at": "q = (1/2, 1/4, 1/4)", "percent_of_zone": 25.0, "modes_as_cm-1_and_gruneisen_parameter": [[24, -4.1], [27, -3.9], [32, -1.3], [35, -0.9], [38, -0.1], [52, 0.2], [57, 0.6], [64, 1.0], [85, 1.7], [131, 1.5], [131, 1.5], [138, 1.3], [195, 2.16], [200, 2.13], [221, 1.65], [223, 1.81], [245, 1.52], [258, 1.39], [262, 1.46], [267, 1.3], [340, 1.18], [355, 1.31], [358, 1.27], [374, 1.21]]}, {"at": "q = (1/2, 1/2, 1/2)", "percent_of_zone": 6.2, "modes_as_cm-1_and_gruneisen_parameter": [[24, -5.8], [29, -1.3], [31, -1.5], [31, -1.5], [35, -0.8], [52, -0.3], [58, 0.5], [58, 0.5], [85, 1.8], [135, 1.7], [136, 1.1], [136, 1.1], [188, 2.3], [214, 1.92], [214, 1.92], [214, 1.74], [237, 1.55], [265, 1.44], [265, 1.44], [265, 1.27], [346, 1.17], [352, 1.29], [352, 1.29], [376, 1.24]]}]}, "measured": ["Measured on Ag2HgGeS4 (orthorhombic): density 5.629 g/cm³ (calculated from X-ray cell).", "Measured on Ag2HgGeS4 (orthorhombic): density 5.629 g/cm³ (X-ray density)."], "structure": {"cell": {"a": 5.627, "c": 11.701}, "sites": [["Ag", "4d", 0, 0.5, 0.25], ["Hg", "2a", 0, 0, 0], ["Ge", "2b", 0, 0, 0.5], ["S", "8i", 0.2232, 0.2232, 0.3837]], "relaxed_in": "r²SCAN", "starting_structure": "a calculated one from the Alexandria database"}, "ground_state": {"method": "r²SCAN", "program": "dft", "energy_above_hull_meV_per_atom": 11, "magnetic_order": "none"}, "notes_on_the_results": {"notes": ["As a check, a set that samples the zone more coarsely (6 special wavevectors, in supercells of up to 32 atoms) gives a mean coefficient of 4.8 × 10⁻⁶/K and a mean Grüneisen parameter of 0.52, both at 300 K. Along an axis the two sets' coefficients differ by up to 0.3 × 10⁻⁶/K. Both sets were chosen by the learned potentials PET-OMAD and PET-MAD, which give 2.2 and 3.3 × 10⁻⁶/K for the mean coefficient at 300 K, on structures that the potentials relaxed and DFT didn't.", "In the coarser set of wavevectors, the Grüneisen parameters of the groups of modes differ by up to 0.03, and their mean frequencies by up to 1%.", "Modes with a negative Grüneisen parameter, which stiffen as the crystal swells, take 5.2 × 10⁻⁶/K from the mean coefficient, which is 51% of what the rest adds. In the coarser set that share is 53%. They lie at 27 cm⁻¹ on average, with 52% of their kinetic energy on Ag.", "In DFT the crystal has no imaginary mode at the wavevectors that were calculated for these numbers, near the volume that zero-point motion gives it. It is stable throughout the zone in the learned potentials PET-OMAD, PET-MAD and PET-OMat, on structures that the potentials relaxed and DFT didn't.", "A separate calculation of its harmonic spectrum, by frozen waves, found no imaginary mode at its own wavevectors.", "The remaining notes are on the crystal's structure and ground state.", "The crystal lies 11 meV per atom above another structure of this formula, one from the Materials Project in space group Pc."]}, "run_times": {"this_property": ["The learned potential PET-OMAD, relaxation, and quasi-harmonic phonons in supercells (8-atom unit cell): 94 s on 4 vCPUs (AMD EPYC).", "The learned potential PET-MAD, relaxation, and quasi-harmonic phonons in supercells (8-atom unit cell): 2.5 min on 4 vCPUs (AMD EPYC).", "The learned potential PET-OMat, relaxation, and quasi-harmonic phonons in supercells (8-atom unit cell): 97 s on 4 vCPUs (AMD EPYC).", "r²SCAN single point (8 atoms, 288 k-points): 21 s on 4 vCPUs (AMD EPYC).", "r²SCAN single point, 13 runs (8 atoms, 288 k-points): 13 to 25 s each on 4 vCPUs (Intel Xeon), summing to 4.5 min.", "r²SCAN single point, 368 runs (32 atoms): from 32 s (72 k-points) to 3.2 min (96 k-points) on 16 vCPUs, summing to 8.2 h.", "Together these used 132 vCPU-hours."]}}